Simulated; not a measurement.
{"material": "ZrO2 with Y on 6.25% of the cation sites, Si on 3.12% of the cation sites and compensating vacancies on 1.56% of the O sites, stress-free", "series": ["Fluorite oxides with 2 Y on cation sites, 1 Si on cation sites and 1 anion vacancy, in a cell of 32 formula units, stress-free: the host changes", "ZrO2 with 2 X on cation sites, 1 Si on cation sites and 1 anion vacancy, in a cell of 32 formula units, stress-free: the element X changes", "ZrO2 with 2 Y on cation sites, 1 X on cation sites and 1 anion vacancy, in a cell of 32 formula units, stress-free: the element X changes", "ZrO2 with 2n Y on cation sites, n Si on cation sites and n anion vacancies, in a cell of 32 formula units, stress-free: the number n changes"], "method": "Plane-wave PAW DFT in our DFT code, with static nuclei, in a neutral periodic cell of 32 formula units, Zr29Y2SiO63. Structures were searched with the learned potential PET-MAD, which also proposed the steps, and relaxed on r²SCAN+rVV10's forces at the k-point (¼, ¼, ¼). Values in r²SCAN, PBEsol and LDA are each relaxed again in that functional, on its own lattice, and HSE06's are single points on the r²SCAN+rVV10 structures. Energies, gaps and charges are taken on four k-points that include Γ, after a search for lower electronic states, which also tries spin in the main method, and in the others if the gap is narrow. A gap is between the last filled and the first empty level there, a defect's included. The smooth cutoff is centred at 570 eV, or 510 eV in HSE06. The cell's edges are free and its angles held, but for the monoclinic phase's own. The polar phase's long axis is a, its polar and spacer layers alternate along b, and its polar axis is c. Space groups are those of the pure oxides. Each phase was tested for a plateau by relaxing its atoms further, towards 0.001 eV/Å, and then its cell if they moved, and any fall of over 0.5 meV per formula unit was kept. The cations are in one fixed quasi-random arrangement. Coordinations are Hoppe's effective ones, with their weighted bond lengths. PET-MAD tried each compensating vacancy or guest anion on each site in turn, separately in each stress-free phase. The search for the tetragonal phase leans against forms in which Hf and Zr lose their eighth bond, and of two searches for a sevenfold phase, one that keeps it whole is preferred to one that half collapses. Two cells' levels are lined up by the mean electrostatic potential at their O atoms. There is no vibrational, surface or interface energy.", "known_errors": ["The checks against measurements give mean differences, for r²SCAN+rVV10 unless another method is named. Our marks were set beforehand. A value's is in brackets, and changes between compositions or stresses have to be within 50% of their size, with 80% going the right way.", "The polar phase's lattice constants, against measured ones of HfO2 with Ce, Y or Zr and of ZrO2: 0.6% off on 16 values (mark 1%). This met our marks.", "The HSE06 gap, against a film of Hf0.5Zr0.5O2: 6% too high on 1 value (mark 10%). This met our marks.", "The tetragonal phase's energy over the monoclinic's at 0 K, against the heats of that change in hot HfO2 and ZrO2: 28% too high on 2 values (mark 30%); the change is 98% off. This missed our marks.", "Whether the dopants with which one lab found a high remanent polarisation (Y, La, Sr, Ba, Nd, Sm and Er) favour polar over monoclinic HfO2, at 6.25%, more than those with a low one (Al, Ga, In, Mg, Co and Ni): 42 of 42 pairs go the right way. This met our marks. The order within either group wasn't tested.", "Which way HfO2's phases move with more Y, Sr, Ba, Mg or Ce, against experiment: 5 of 6 go the right way. This met our marks. The wrong one is Mg's.", "Other dopants weren't checked, nor the effects of vacancies or strain.", "VASP's r²SCAN+rVV10 differs by 6% on 23 energies (of 36 meV per formula unit on average).", "In undoped crystals, on 33 energies (of 47 meV per formula unit on average), the differences from the RPA are 6% for r²SCAN+rVV10, 33% for r²SCAN, 13% for PBEsol, 35% for LDA and 50% for HSE06.", "A doped cell's stress-free phases are searched twice, the second time harder. So a lower form may remain.", "Another quasi-random arrangement of the dopants changed 84 energies between phases by 24% on average, and 28 meV per formula unit at most."], "energy_over_the_polar_phase_meV_per_formula_unit": {"monoclinic (P2₁/c)": {"r²SCAN+rVV10": -20.7, "r²SCAN": -38.0, "PBEsol": -38.7, "LDA": -23.4, "HSE06": -53.5, "methods_agree_on_the_sign": "yes"}, "antipolar orthorhombic (Pbca)": {"r²SCAN+rVV10": -1.6, "r²SCAN": 1.8, "PBEsol": -1.3, "LDA": -4.2, "HSE06": 4.2, "methods_agree_on_the_sign": "no"}, "tetragonal (P4₂/nmc)": {"r²SCAN+rVV10": -30.9, "r²SCAN": -27.3, "PBEsol": -28.3, "LDA": -45.6, "HSE06": -27.5, "methods_agree_on_the_sign": "yes"}}, "lowest_of_these": {"r²SCAN+rVV10": "tetragonal", "r²SCAN": "monoclinic", "PBEsol": "monoclinic", "LDA": "tetragonal", "HSE06": "monoclinic"}, "r²SCAN+rVV10_over_the_polar_phase_in_two_other_quasi_random_arrangements_searched_once_meV_per_formula_unit": [{"monoclinic": -9.5, "antipolar": 2.0, "tetragonal": -33.3}, {"monoclinic": -21.6, "antipolar": 1.8, "tetragonal": -42.1}], "changes": {"from": "ZrO2, stress-free", "the monoclinic (P2₁/c) phase's energy over the polar phase's, in meV per formula unit": {"r²SCAN+rVV10": 13.5, "r²SCAN": 12.4, "PBEsol": 14.0, "LDA": 16.1, "HSE06": 9.2, "methods_agree_on_the_sign": "yes"}, "the antipolar orthorhombic (Pbca) phase's energy over the polar phase's, in meV per formula unit": {"r²SCAN+rVV10": 12.2, "r²SCAN": 11.8, "PBEsol": 9.9, "LDA": 9.0, "HSE06": 11.6, "methods_agree_on_the_sign": "yes"}, "the tetragonal (P4₂/nmc) phase's energy over the polar phase's, in meV per formula unit": {"r²SCAN+rVV10": -57.7, "r²SCAN": -57.7, "PBEsol": -54.3, "LDA": -55.7, "HSE06": -59.2, "methods_agree_on_the_sign": "yes"}, "the polar phase's gap, in eV": {"r²SCAN+rVV10": -0.3, "r²SCAN": -0.27, "PBEsol": -0.24, "LDA": -0.27, "HSE06": -0.31, "methods_agree_on_the_sign": "yes"}, "the polar phase's last filled and first empty levels, in eV": {"HSE06": [0.03, -0.28]}}, "phases": {"polar orthorhombic (Pca2₁)": {"search": "PET-MAD relaxed 91 starts, of which 86 kept this phase, and r²SCAN+rVV10 refined 7.", "r²SCAN+rVV10": {"a_b_c_A": [5.27, 5.078, 5.103], "volume_per_cation_site_A3": 34.14, "by_element": {"Y": {"coordination": 6.7, "bond_A": 2.265, "bader_charge_e": 2.25}, "Zr": {"coordination": 6.5, "bond_A": 2.139, "bader_charge_e": 2.69}, "Si": {"coordination": 4.0, "bond_A": 1.679, "bader_charge_e": 3.3}, "O": {"coordination": 3.2, "bond_A": 2.112, "bader_charge_e": -1.36}}, "mean_anion_shifts_from_fluorite_A": {"tetragonal_along_a": 0.34, "polar_along_c": 0.243, "antipolar_along_c": 0.23}, "rms_shift_from_the_pure_phase_A": 0.17}, "r²SCAN": {"a_b_c_A": [5.287, 5.089, 5.116]}, "PBEsol": {"a_b_c_A": [5.255, 5.066, 5.091]}, "LDA": {"a_b_c_A": [5.207, 5.031, 5.053]}, "gap_eV": {"r²SCAN+rVV10": 4.1, "r²SCAN": 4.13, "PBEsol": 3.63, "LDA": 3.63, "HSE06": 5.21}, "lowest_sites_found": [{"what": "anion vacancy", "bonded_sites": ["Si", "Zr", "Zr"], "nearest_dopant_A": 2.1}]}, "monoclinic (P2₁/c)": {"search": "PET-MAD relaxed 91 starts, of which 91 kept this phase, and r²SCAN+rVV10 refined 11.", "r²SCAN+rVV10": {"a_b_c_A": [5.357, 5.163, 5.196], "angles_deg": [90.0, 90.0, 99.3], "volume_per_cation_site_A3": 35.46, "by_element": {"Y": {"coordination": 6.5, "bond_A": 2.251, "bader_charge_e": 2.24}, "Zr": {"coordination": 6.5, "bond_A": 2.133, "bader_charge_e": 2.68}, "Si": {"coordination": 4.0, "bond_A": 1.674, "bader_charge_e": 3.3}, "O": {"coordination": 3.2, "bond_A": 2.109, "bader_charge_e": -1.36}}}, "r²SCAN": {"a_b_c_A": [5.372, 5.179, 5.206], "angles_deg": [90.0, 90.0, 99.4]}, "PBEsol": {"a_b_c_A": [5.334, 5.151, 5.198], "angles_deg": [90.0, 90.0, 99.6]}, "LDA": {"a_b_c_A": [5.278, 5.107, 5.168], "angles_deg": [90.0, 90.0, 99.5]}, "gap_eV": {"r²SCAN+rVV10": 4.19, "r²SCAN": 4.25, "PBEsol": 3.71, "LDA": 3.68, "HSE06": 5.28}, "last_filled_and_first_empty_levels'_shifts_from_the_polar_phase_eV": {"HSE06": [0.01, 0.09]}, "lowest_sites_found": [{"what": "anion vacancy", "bonded_sites": ["Si", "Zr", "Zr"], "nearest_dopant_A": 2.1}]}, "antipolar orthorhombic (Pbca)": {"search": "PET-MAD relaxed 91 starts, of which 91 kept this phase, and r²SCAN+rVV10 refined 5.", "r²SCAN+rVV10": {"a_b_c_A": [5.254, 5.055, 5.106], "volume_per_cation_site_A3": 33.9, "by_element": {"Y": {"coordination": 6.8, "bond_A": 2.274, "bader_charge_e": 2.25}, "Zr": {"coordination": 6.7, "bond_A": 2.143, "bader_charge_e": 2.69}, "Si": {"coordination": 4.0, "bond_A": 1.683, "bader_charge_e": 3.3}, "O": {"coordination": 3.2, "bond_A": 2.116, "bader_charge_e": -1.36}}}, "r²SCAN": {"a_b_c_A": [5.265, 5.07, 5.12]}, "PBEsol": {"a_b_c_A": [5.242, 5.042, 5.092]}, "LDA": {"a_b_c_A": [5.201, 5.002, 5.045]}, "gap_eV": {"r²SCAN+rVV10": 4.26, "r²SCAN": 4.25, "PBEsol": 3.75, "LDA": 3.8, "HSE06": 5.37}, "last_filled_and_first_empty_levels'_shifts_from_the_polar_phase_eV": {"HSE06": [-0.11, 0.05]}, "lowest_sites_found": [{"what": "anion vacancy", "bonded_sites": ["Si", "Zr", "Zr"], "nearest_dopant_A": 2.1}]}, "tetragonal (P4₂/nmc)": {"search": "PET-MAD relaxed 91 starts, of which 91 kept this phase, and r²SCAN+rVV10 refined 18.", "r²SCAN+rVV10": {"a_b_c_A": [5.192, 5.115, 5.094], "volume_per_cation_site_A3": 33.82, "by_element": {"Y": {"coordination": 7.6, "bond_A": 2.311, "bader_charge_e": 2.26}, "Zr": {"coordination": 6.6, "bond_A": 2.149, "bader_charge_e": 2.7}, "Si": {"coordination": 4.0, "bond_A": 1.644, "bader_charge_e": 3.29}, "O": {"coordination": 3.2, "bond_A": 2.125, "bader_charge_e": -1.36}}, "rms_shift_from_the_pure_phase_A": 0.21, "share_of_Hf_and_Zr_with_eight_bonds_of_those_that_vacancies_allow": 0.91}, "r²SCAN": {"a_b_c_A": [5.221, 5.123, 5.105]}, "PBEsol": {"a_b_c_A": [5.17, 5.104, 5.082]}, "LDA": {"a_b_c_A": [5.055, 5.098, 5.055]}, "gap_eV": {"r²SCAN+rVV10": 4.57, "r²SCAN": 4.59, "PBEsol": 4.04, "LDA": 4.06, "HSE06": 5.73}, "last_filled_and_first_empty_levels'_shifts_from_the_polar_phase_eV": {"HSE06": [-0.17, 0.35]}, "lowest_sites_found": [{"what": "anion vacancy", "bonded_sites": ["Si", "Zr", "Zr", "Zr"], "nearest_dopant_A": 2.1}]}, "non-polar orthorhombic (Pbcn)": {"search": "PET-MAD relaxed 147 starts, of which 0 kept this phase, and r²SCAN+rVV10 refined 2.", "not_found": "In r²SCAN+rVV10 it relaxed to a structure nearer to the tetragonal phase. It ended 0.27 Å rms from the pure tetragonal phase, with 2 atoms over 0.7 Å from its sites, and 13% of the way to the polar phase. That end lies at +5.3 meV per formula unit from the polar phase."}}, "r²SCAN+rVV10_structure_of_the_polar_phase": {"cell_A": [[10.539, 0.0, 0.0], [0.0, 10.155, 0.0], [0.0, 0.0, 10.206]], "fractional_positions": {"Y": "0.0126 0.0101 0.0013; 0.5108 0.5049 0.4961", "Zr": "0.0158 0.0046 0.5061; 0.9800 0.2335 0.2634; 0.9885 0.2413 0.7467; 0.0102 0.5091 0.9977; 0.0122 0.5117 0.5005; 0.9853 0.7458 0.2610; 0.9829 0.7424 0.7520; 0.2336 0.0094 0.2496; 0.2368 0.0072 0.7525; 0.2644 0.2459 0.9962; 0.2635 0.2384 0.4970; 0.2366 0.5081 0.7508; 0.2738 0.7436 0.0007; 0.2600 0.7393 0.4976; 0.5148 0.0127 0.9970; 0.5109 0.0030 0.4988; 0.4856 0.2456 0.2500; 0.4851 0.2422 0.7475; 0.5191 0.5102 0.9962; 0.4892 0.7431 0.2457; 0.4825 0.7415 0.7444; 0.7310 0.0105 0.2483; 0.7349 0.0085 0.7495; 0.7686 0.2452 0.9976; 0.7620 0.2436 0.5035; 0.7394 0.5107 0.2466; 0.7344 0.5095 0.7480; 0.7682 0.7465 0.9978; 0.7596 0.7421 0.4987", "Si": "0.2476 0.4899 0.2612", "O": "0.1330 0.1635 0.1357; 0.1137 0.1388 0.3817; 0.1360 0.1398 0.6265; 0.1233 0.1521 0.8733; 0.1679 0.4045 0.3764; 0.0764 0.4014 0.6614; 0.1773 0.4090 0.9257; 0.1488 0.5672 0.1575; 0.1040 0.6569 0.3954; 0.1335 0.6412 0.6363; 0.1141 0.6478 0.8919; 0.0760 0.8993 0.1818; 0.1818 0.9092 0.4293; 0.0679 0.9070 0.6790; 0.1892 0.9067 0.9250; 0.3823 0.1185 0.1253; 0.3619 0.0981 0.3758; 0.3833 0.1109 0.6224; 0.3679 0.1090 0.8749; 0.3177 0.3706 0.1763; 0.4207 0.3303 0.4197; 0.3207 0.3481 0.6667; 0.4290 0.3461 0.9227; 0.4060 0.6264 0.1094; 0.3424 0.5916 0.3482; 0.3765 0.6121 0.6214; 0.3657 0.6086 0.8699; 0.3186 0.8455 0.1759; 0.4307 0.8283 0.4273; 0.3186 0.8464 0.6712; 0.4317 0.8449 0.9223; 0.6353 0.1472 0.1236; 0.6089 0.1401 0.3741; 0.6338 0.1409 0.6240; 0.6147 0.1477 0.8748; 0.5784 0.4039 0.1706; 0.6849 0.3975 0.4102; 0.5750 0.4037 0.6826; 0.6876 0.4113 0.9281; 0.6470 0.6407 0.1226; 0.6195 0.6462 0.3676; 0.6344 0.6461 0.6261; 0.6162 0.6466 0.8734; 0.5662 0.9110 0.1738; 0.6774 0.9088 0.4259; 0.5664 0.9098 0.6772; 0.6807 0.9137 0.9283; 0.8761 0.1182 0.1340; 0.8634 0.1099 0.3774; 0.8855 0.1069 0.6264; 0.8604 0.1163 0.8721; 0.8654 0.3714 0.1620; 0.9313 0.3424 0.4287; 0.8220 0.3452 0.6733; 0.9365 0.3445 0.9189; 0.8993 0.6239 0.1232; 0.8633 0.6064 0.3757; 0.8836 0.6081 0.6244; 0.8673 0.6020 0.8757; 0.8195 0.8500 0.1752; 0.9239 0.8471 0.4271; 0.8167 0.8431 0.6747; 0.9247 0.8392 0.9167"}}, "run_times": ["one phase's search with PET-MAD, and its r²SCAN+rVV10 relaxations in our DFT code, 20 runs (95 atoms): 256 to 2,366 s each on 8 vCPUs (AMD EPYC, Intel Xeon).", "tighter r²SCAN+rVV10 relaxations of the phases in our DFT code, 12 runs (95 atoms): 60 to 235 s each on 8 vCPUs (AMD EPYC, Intel Xeon).", "r²SCAN+rVV10 single points in our DFT code, with a search for lower electronic states and Bader charges (95 atoms): 1,153 s on 8 vCPUs (AMD EPYC).", "the phases, bands and saddle relaxed again in r²SCAN, in our DFT code, with steps from PET-MAD (95 atoms): 3,450 s on 8 vCPUs (Intel Xeon).", "tighter r²SCAN relaxations of the phases in our DFT code (95 atoms): 576 s on 8 vCPUs (Intel Xeon).", "r²SCAN single points in our DFT code, with a search for lower electronic states (95 atoms): 613 s on 8 vCPUs (AMD EPYC).", "the phases, bands and saddle relaxed again in PBEsol, in our DFT code, with steps from PET-MAD (95 atoms): 2,766 s on 8 vCPUs (Intel Xeon).", "tighter PBEsol relaxations of the phases in our DFT code (95 atoms): 129 s on 8 vCPUs (AMD EPYC).", "PBEsol single points in our DFT code, with a search for lower electronic states (95 atoms): 226 s on 8 vCPUs (Intel Xeon).", "the phases, bands and saddle relaxed again in LDA, in our DFT code, with steps from PET-MAD (95 atoms): 859 s on 8 vCPUs (AMD EPYC).", "tighter LDA relaxations of the phases in our DFT code (95 atoms): 263 s on 8 vCPUs (Intel Xeon).", "LDA single points in our DFT code, with a search for lower electronic states (95 atoms): 366 s on 8 vCPUs (Intel Xeon).", "HSE06 single points in our DFT code, with a search for lower electronic states (95 atoms): 1,675 s on 16 vCPUs (AMD EPYC).", "r²SCAN+rVV10 single points in our DFT code, with a search for lower electronic states, 2 runs (95 atoms): 211 to 235 s each on 8 vCPUs (Intel Xeon).", "HSE06 single points in our DFT code, with a search for lower electronic states (95 atoms): 12 s on one H100."]}